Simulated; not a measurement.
{"title": "GeH₄(g) → GeH₃* + H*, at two neighbouring top atoms (bare C and bare C) on otherwise H-covered 4H-SiC(000-1)", "sort": "dissociative adsorption", "process": "epitaxy on 4H-SiC from the vapour, or its doping, pretreatment or contamination", "equation": "GeH₄(g) → GeH₃* + H*", "surface": "H-covered 4H-SiC(000-1): the face that ends in C. Each dangling bond bears H, except at the reacting site. The site is two neighbouring top atoms (C and C), which are bare. What it costs to uncover a site isn't counted. In the equation, * marks a group on the surface.", "molecules": ["germane"], "series": [{"series": "dissociative adsorption, as the reaction changes (crystal: 4H-SiC; face: (000-1); cover of the other sites: H; at two neighbouring top atoms (bare C and bare C))", "what_changes": "the reaction", "here": "GeH₄(g) → GeH₃* + H*"}, {"series": "dissociative adsorption, as the face changes (reaction: GeH₄(g) → GeH₃* + H*; crystal: 4H-SiC; cover of the other sites: H)", "what_changes": "the face", "here": "(000-1), at two neighbouring top atoms (bare C and bare C)"}], "method": {"slab": "The slab has 8 atomic layers, and was built at the bulk's r²SCAN+rVV10 lattice constants. Its lowest two layers are held, as is the underside's ending of H. The top's reconstruction and cover were chosen, and weren't tested against others. For this record DFT relaxed all but the 36 held atoms of the slab's 118 (Si₄₈C₄₈H₂₂), in a periodic cell of 10.65 by 10.65 Å at 120° (0.98 nm²) that is 27.5 Å high.", "dft": "Plane-wave PAW DFT in our DFT code, with a cutoff of 510 eV (around which the plane waves fade out), a 2×2 mesh of k-points shifted from Γ by 0.5 and 0.5 of a step, Gaussian smearing of 0.02 eV and a dipole correction. Each gas is one molecule in a box, at the same cutoff. Structures were converged on r²SCAN+rVV10's own forces, to 0.03 eV/Å unless a doubt says otherwise, by our optimiser, in which a learned potential only chooses the next point. Each energy is then a single point with a search for lower electronic states, magnetic ones included. The values in HSE06-D3(BJ), rev-vdW-DF2 and RPBE are such single points on r²SCAN+rVV10's structures, and not those methods' own minima or saddles. RPBE has no dispersion term, so can put a state that dispersion binds, as it does a large adsorbed molecule, far too high.", "search": "Paths were searched with the potential PET-MAD (PET-MAD-S 1.6, learned from r²SCAN without spin), with D3(BJ) added. From 2 choices of reacting atoms it relaxed 97 poses with the bonds half made, tried to climb from 3 of them to saddles, and drove the bonds from 10 other starts, and found 10 paths, repeats included. 2 of the lowest paths were then tried in DFT. The record gives one that runs downhill from the gas if there is one, and otherwise the lowest, preferring those without side reactions. Each saddle has a negative curvature in DFT, and was followed down on both sides. A lower path, or another reaction altogether, may exist. Any barrier between the gas and the path's start wasn't searched for in DFT.", "zero_point_terms": "They are harmonic, from the vibrations of 12 atoms at and around the reacting bonds, with all the others held. Each is for r²SCAN+rVV10's own states, and needn't suit a method whose value is between others.", "warnings": "The optimiser's points go through the program's interface for dynamics, which can warn of a trajectory's energy whenever the search jumps to an unrelated structure. A real change of electronic state at a given structure shows against its single point, and is then listed as a doubt."}, "known_errors": ["This sort of step missed our check against measurements. Against 3 measured activation energies of hydrides' and HCl's sticking on Si(001) and Ge(001), with zero-point terms added and the lowest of our mechanisms for each, r²SCAN+rVV10 was off by 0.33 eV on average (98% of their mean size), and too low in each. On the same structures the error was 0.26 eV (77%) in HSE06-D3(BJ), 0.21 eV (62%) in rev-vdW-DF2, 0.19 eV (57%) in RPBE. An apparent activation energy of sticking is only a rough measure of the saddle's energy from the gas.", "In 94 random steps of this kind, a second search with two to four times the tries found a path more than 0.1 eV lower, or one with no barrier, in 6, where barriers averaged 1.0 eV. Six slower ones hadn't ended, and neither search can find a mechanism that wasn't among its routes.", "On our structures, mostly of non-metals, VASP's single points repeated 133 of r²SCAN+rVV10's barriers to 0.008 eV on average (1% of their mean size), and 159 reaction energies to 0.012 eV (1%). A finer k-mesh moved such values by under 0.01 eV on average (under 1%), and by 0.17 eV at most.", "Energies are electronic ones, extrapolated to no smearing, with no zero-point, thermal or entropy terms and no spin–orbit coupling. They hold for this slab and coverage, and the slab's size wasn't varied for this case."], "doubts": ["Some of these results are doubtful; see the notes after them."], "reacting_bonds": {"site_and_mechanism": "GeH₃ goes to a surface C atom and H to the other", "bonds_to_form": ["Ge119–C6", "H120–C1"], "bonds_to_break": ["Ge119–H120"]}, "outcome": "One saddle was found on the path.", "values": [{"quantity": "barrier, for a part of the step", "definition": "The energy of the saddle less that of the path's start.", "eV": {"r²SCAN+rVV10": 0.12, "HSE06-D3(BJ)": 0.1, "rev-vdW-DF2": 0.07, "RPBE": 0.05}, "agreement": "The slab's 3 methods with dispersion span 0.05 eV, or 42% of r²SCAN+rVV10's value.", "zero_point_term_to_add_eV": {"r²SCAN+rVV10": -0.07}}, {"quantity": "saddle's energy from the gas, for a part of the step", "definition": "The energy of the saddle less that of the reactants apart. It's negative where the saddle lies below the gas's level.", "eV": {"r²SCAN+rVV10": -0.14, "HSE06-D3(BJ)": -0.27, "rev-vdW-DF2": -0.19, "RPBE": 0.19}, "agreement": "The slab's 3 methods with dispersion agree on the sign, and span 0.13 eV, or 93% of r²SCAN+rVV10's value. RPBE, without dispersion, has the opposite sign to r²SCAN+rVV10.", "zero_point_term_to_add_eV": {"r²SCAN+rVV10": -0.05}}, {"quantity": "reverse barrier, for a part of the step", "definition": "The energy of the saddle less that of the path's end.", "eV": {"r²SCAN+rVV10": 3.96, "HSE06-D3(BJ)": 4.21, "rev-vdW-DF2": 3.97, "RPBE": 3.62}, "agreement": "The slab's 3 methods with dispersion span 0.25 eV, or 6% of r²SCAN+rVV10's value.", "zero_point_term_to_add_eV": {"r²SCAN+rVV10": -0.21}}, {"quantity": "largest rise", "definition": "Each method's own largest rise from one state to a later one, between the reactants and the products, among the states that it calculated. In r²SCAN+rVV10 it's from the path's start to the saddle.", "eV": {"r²SCAN+rVV10": 0.12, "HSE06-D3(BJ)": 0.1, "rev-vdW-DF2": 0.07, "RPBE": 0.19}, "agreement": "The slab's 3 methods with dispersion span 0.05 eV, or 42% of r²SCAN+rVV10's value.", "zero_point_term_to_add_eV": {"r²SCAN+rVV10": -0.07}}, {"quantity": "adsorption energy", "definition": "The energy of the path's start less that of the reactants apart. It's negative where the gas binds, before it reacts. Only places near the reacting sites were searched.", "eV": {"r²SCAN+rVV10": -0.26, "HSE06-D3(BJ)": -0.38, "rev-vdW-DF2": -0.26, "RPBE": 0.14}, "agreement": "The slab's 3 methods with dispersion agree on the sign, and span 0.12 eV, or 46% of r²SCAN+rVV10's value. RPBE, without dispersion, has the opposite sign to r²SCAN+rVV10.", "zero_point_term_to_add_eV": {"r²SCAN+rVV10": 0.02}}, {"quantity": "reaction energy", "definition": "The energy of the path's end less that of the reactants apart. It's negative where the step releases energy. The product is the minimum in which this path ends, and may not be the lowest.", "eV": {"r²SCAN+rVV10": -4.09, "HSE06-D3(BJ)": -4.48, "rev-vdW-DF2": -4.16, "RPBE": -3.43}, "agreement": "The slab's 3 methods with dispersion agree on the sign, and span 0.39 eV, or 10% of r²SCAN+rVV10's value. RPBE, without dispersion, has the same sign as r²SCAN+rVV10.", "zero_point_term_to_add_eV": {"r²SCAN+rVV10": 0.16}}], "notes": ["Where two minima follow each other on the path, the saddle between them wasn't located. They can differ in conformation or in bonding.", "In the potential, 9 of the 10 paths that were found reached the product with no saddle.", "No rate is given, since the barrier or the vibrations that were calculated don't support one.", "rev-vdW-DF2's values are less sure, since the program warned of the saddle (changed order).", "RPBE's values are less sure, since the program warned of the saddle (changed order)."], "states": {"about": "All of these are r²SCAN+rVV10's, unless a key names another method. An atom's number is its place in the cell, and a bonded neighbour is any atom within about 1.3 times the sum of the covalent radii, which at a saddle can be a mere contact. Energies count from the surface before the step, with any arriving gas far away. An imaginary wavenumber is from DFT's curvature along a direction that the optimiser's model gave, so its size is a lower limit. Stiff vibrations are the harmonic ones above 1300 cm⁻¹, of the atoms around the reacting bonds alone. Atoms' moments are Hirshfeld's. A slab's gap and edges are those of the whole thin slab at its k-points, surface states and underside included, so they aren't the material's own. Those points omit Γ, so they can overstate even the slab's gap, and serve only to compare states. Where a molecule has no bound empty level, its LUMO is a state of its box. The dipole is the whole cell's, and is positive where its positive end is on top.", "in_order": [{"state": "the surface before the step", "is": "a minimum", "bonded_neighbours_Å": {"C1": "Si16 1.84, Si23 1.84, Si13 1.84", "C6": "Si16 1.84, Si20 1.84, Si17 1.84"}, "bader_charges_e": {"C1": -2.32, "C6": -2.32}, "moments_muB": {"cell": 2.0, "C1": 0.59, "C6": 0.59, "Si16": 0.11}, "gap_eV": {"r²SCAN+rVV10": 1.25, "HSE06-D3(BJ)": 1.88}, "band_edges_from_the_vacuum_eV": {"r²SCAN+rVV10": {"highest_filled": -4.38, "lowest_empty": -3.13}, "HSE06-D3(BJ)": {"highest_filled": -4.73, "lowest_empty": -2.85}}, "dipole_e_Å": 1.0}, {"state": "the arriving gas", "is": "a molecule of GeH₄", "lengths_Å": {"Ge119–H120": 1.52}, "stiff_vibrations_per_cm": [2165, 2175, 2176, 2176], "bonded_neighbours_Å": {"Ge119": "H120 1.52, H123 1.52, H122 1.52, H121 1.52", "H120": "Ge119 1.52"}, "bader_charges_e": {"Ge119": 1.32, "H120": -0.33}, "homo_lumo_gap_eV": {"r²SCAN+rVV10": 8.5, "HSE06-D3(BJ)": 8.66}}, {"state": "the path's start", "is": "a minimum", "energy_eV": -0.26, "lengths_Å": {"Ge119–C6": 3.38, "H120–C1": 2.9, "Ge119–H120": 1.52}, "stiff_vibrations_per_cm": [2133, 2148, 2161, 2166], "bonded_neighbours_Å": {"C1": "Si16 1.84, Si23 1.84, Si13 1.84", "C6": "Si16 1.84, Si20 1.84, Si17 1.84", "Ge119": "H122 1.52, H123 1.52, H120 1.52, H121 1.53", "H120": "Ge119 1.52"}, "bader_charges_e": {"C1": -2.31, "C6": -2.32, "Ge119": 1.31, "H120": -0.32, "sum over the atoms from the gas": -0.01}, "moments_muB": {"cell": 2.0, "C1": 0.58, "C6": 0.57}, "gap_eV": {"r²SCAN+rVV10": 1.26, "HSE06-D3(BJ)": 1.89}, "dipole_e_Å": 0.94}, {"state": "intermediate 1", "is": "a minimum", "energy_eV": -0.2, "lengths_Å": {"Ge119–C6": 3.72, "H120–C1": 2.84, "Ge119–H120": 1.52}}, {"state": "the saddle", "is": "a saddle", "energy_eV": -0.14, "lengths_Å": {"Ge119–C6": 4.38, "H120–C1": 1.76, "Ge119–H120": 1.59}, "angles_deg": {"H120–Ge119–C6": 47, "Ge119–H120–C1": 173}, "imaginary_wavenumber_per_cm": 127, "stiff_vibrations_per_cm": [2119, 2134, 2139], "bonded_neighbours_Å": {"C1": "Si16 1.84, Si23 1.85, Si13 1.85", "C6": "Si16 1.84, Si17 1.84, Si20 1.84", "Ge119": "H123 1.53, H122 1.53, H121 1.53, H120 1.59", "H120": "Ge119 1.59"}, "bader_charges_e": {"C1": -2.3, "C6": -2.31, "Ge119": 1.2, "H120": -0.19, "sum over the atoms from the gas": 0.01}, "moments_muB": {"cell": -2.0, "C6": -0.59, "C1": -0.47, "Ge119": -0.17}, "gap_eV": {"r²SCAN+rVV10": 1.3, "HSE06-D3(BJ)": 1.94}, "dipole_e_Å": 0.9}, {"state": "intermediate 2", "is": "a minimum", "energy_eV": -0.79, "lengths_Å": {"Ge119–C6": 5.2, "H120–C1": 1.1, "Ge119–H120": 2.7}, "stiff_vibrations_per_cm": [2089, 2136, 2139, 2908], "bonded_neighbours_Å": {"C1": "H120 1.10, Si16 1.87, Si13 1.87, Si23 1.87", "C6": "Si16 1.84, Si17 1.84, Si20 1.84", "Ge119": "H123 1.53, H122 1.53, H121 1.53", "H120": "C1 1.10"}, "bader_charges_e": {"C1": -2.21, "C6": -2.32, "Ge119": 0.94, "H120": 0.0, "sum over the atoms from the gas": 0.01}, "moments_muB": {"cell": 2.0, "Ge119": 0.74, "C6": 0.59}, "gap_eV": {"r²SCAN+rVV10": 1.02, "HSE06-D3(BJ)": 1.55}, "dipole_e_Å": 1.01}, {"state": "the path's end", "is": "a minimum", "energy_eV": -4.09, "lengths_Å": {"Ge119–C6": 1.96, "H120–C1": 1.1, "Ge119–H120": 3.24}, "stiff_vibrations_per_cm": [2116, 2116, 2117, 3013], "bonded_neighbours_Å": {"C1": "H120 1.10, Si23 1.87, Si13 1.87, Si16 1.87", "C6": "Si17 1.89, Si16 1.89, Si20 1.89, Ge119 1.96", "Ge119": "H123 1.53, H121 1.53, H122 1.53, C6 1.96", "H120": "C1 1.10"}, "bader_charges_e": {"C1": -2.2, "C6": -2.52, "Ge119": 1.38, "H120": 0.01, "sum over the atoms from the gas": 0.33}, "gap_eV": {"r²SCAN+rVV10": 3.23, "HSE06-D3(BJ)": 3.8}, "dipole_e_Å": 0.95}]}, "structures": {"about": "Positions in Å of the reacting groups and the atoms that hold them, with the vacuum along +z. The slab is periodic in its plane, so two bonded atoms may be printed a cell apart. The minima and saddles are r²SCAN+rVV10's.", "the path's start": "C1 3.55 0.00 15.49; C6 3.55 3.08 15.49; Si13 1.76 0.00 15.05; Si16 4.45 1.54 15.06; Si17 1.76 3.07 15.05; Si20 4.45 4.63 15.05; Si23 4.45 -1.55 15.05; Ge119 3.52 2.59 18.83; H120 3.51 1.26 18.10; H121 3.53 2.35 20.34; H122 4.76 3.39 18.46; H123 2.27 3.39 18.47", "the saddle": "C1 3.55 0.00 15.52; C6 3.55 3.08 15.49; Si13 1.76 0.00 15.04; Si16 4.45 1.54 15.05; Si17 1.76 3.07 15.05; Si20 4.45 4.63 15.05; Si23 4.44 -1.55 15.05; Ge119 3.28 0.26 18.84; H120 3.48 0.06 17.27; H121 2.24 -0.72 19.37; H122 4.59 0.04 19.59; H123 2.80 1.68 19.11", "the path's end": "C1 3.55 -0.01 15.63; C6 3.55 3.07 15.69; Si13 1.77 0.00 15.04; Si16 4.44 1.54 15.05; Si17 1.78 3.08 15.05; Si20 4.44 4.61 15.05; Si23 4.44 -1.54 15.04; Ge119 3.55 3.07 17.65; H120 3.55 -0.03 16.73; H121 3.52 1.66 18.22; H122 4.79 3.76 18.22; H123 2.33 3.81 18.22"}, "notes_on_the_results": {"doubts": ["Another proposed path, which might be lower, came to nothing in DFT. The path has a hump, at which no saddle was found.", "The total spin changes between intermediate 2 and the path's end. The crossing between the spin states wasn't calculated, and may lie higher or slow the step.", "The program warned of the electronic state or energy of the saddle (changed order)."]}, "run_times": ["relaxations with the learned potential PET-MAD and D3(BJ) (118 atoms): 44 s on 8 vCPUs (AMD EPYC).", "r²SCAN+rVV10 relaxation in our DFT code, with the learned potential PET-MAD choosing the steps, 6 runs (118 to 123 atoms): 51 to 232 s each on 16 vCPUs (AMD EPYC).", "r²SCAN+rVV10 single point in our DFT code, with a search for lower electronic states, 11 runs (118 to 123 atoms): 113 to 336 s each on 16 vCPUs (AMD EPYC, AMD EPYC 9755, Intel Xeon 6975P-C).", "search for the step's paths with the learned potential PET-MAD and D3(BJ) (123 atoms): 1,894 s on 16 vCPUs (AMD EPYC).", "r²SCAN+rVV10 relaxation of a molecule in our DFT code, with the learned potential PET-MAD choosing the steps (5 atoms): 18 s on 8 vCPUs (AMD EPYC).", "r²SCAN+rVV10 single point of a molecule in our DFT code, with a search for lower electronic states (5 atoms): 19 s on 8 vCPUs (AMD EPYC).", "r²SCAN+rVV10 search for saddles and their ends in our DFT code, with the learned potential PET-MAD choosing the steps (123 atoms): 29,873 s on 16 vCPUs (Intel Xeon).", "rev-vdW-DF2 single point of a molecule in our DFT code, with a search for lower electronic states (5 atoms): 11 s on 8 vCPUs (AMD EPYC).", "RPBE single point of a molecule in our DFT code, with a search for lower electronic states (5 atoms): 6 s on 8 vCPUs (AMD EPYC).", "HSE06-D3(BJ) single point of a molecule in our DFT code, with a search for lower electronic states (5 atoms): 16 s on 8 vCPUs (AMD EPYC).", "rev-vdW-DF2 single point in our DFT code, with a search for lower electronic states (118 atoms): 95 s on 16 vCPUs (AMD EPYC).", "RPBE single point in our DFT code, with a search for lower electronic states (118 atoms): 70 s on 16 vCPUs (AMD EPYC).", "HSE06-D3(BJ) single point in our DFT code, with a search for lower electronic states (118 atoms): 18 s on one H100.", "rev-vdW-DF2 single points on 4 structures in our DFT code, with a search for lower electronic states (123 atoms): 754 s on 16 vCPUs (Intel Xeon).", "RPBE single points on 4 structures in our DFT code, with a search for lower electronic states (123 atoms): 486 s on 16 vCPUs (AMD EPYC).", "HSE06-D3(BJ) single points on 4 structures in our DFT code, with a search for lower electronic states (123 atoms): 73 s on one H100.", "r²SCAN+rVV10 force constants by finite differences in our DFT code, 5 runs (118 to 123 atoms): 555 to 1,309 s each on 16 vCPUs (AMD EPYC, Intel Xeon).", "r²SCAN+rVV10 force constants by finite differences in our DFT code (5 atoms): 53 s on 8 vCPUs (AMD EPYC)."]}